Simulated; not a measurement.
{"series": "Capture at the levels of B_C–B_Si in 4H-SiC", "what_changes": "the charge", "about": "These values are gathered from the members' own records, and the series may have further members that aren't given here. A pair of members is compared in the methods that have both. The methods disagree on it if two put it in opposite orders, each by more than any stated margin, and it's otherwise too close to tell if one is within that margin. Signs are counted likewise. A percentage is null where the mean size is within the margin. Agreement between methods doesn't show that they're right.", "quantities": [{"quantity": "the level above the valence band, in eV", "methods_and_checks": ["DFT, in supercells of 120 to 224 sites, with the screened hybrid HSE06, r²SCAN with 1/ε∞ of exact exchange (DD-r²SCAN), the middle-range hybrid HISS and plain r²SCAN. Each has its own band edges and its own curves, along the line between the two charges' minima. A small v is a vacancy. HSE06's levels passed their lab check, missing 55 measured ones, mostly in Si, Ge and GaN, by 0.13 eV on average (10% of the gap), while HISS's and r²SCAN's failed it. HSE06's differences within a host missed by 0.14 eV, nearly their own mean size, its only three in oxides were about 0.4 eV too shallow, and no gate oxide or silicon nitride was checked."], "members": [{"member": "(0/-1)", "note": "It lies on the hexagonal site of Si and the quasi-cubic site of C.", "HSE06": 1.42, "DD-r²SCAN": 1.49, "HISS": 1.78, "r²SCAN": 0.98}, {"member": "(-1/-2)", "note": "It lies on the hexagonal site of Si and the quasi-cubic site of C. Its own record has further notes.", "HSE06": 1.74, "DD-r²SCAN": 1.93, "HISS": 2.11, "r²SCAN": 1.41}], "agreement": {"margin": 0.03, "all methods": {"on_each_member's_sign": {"disagree": 0}, "on_each_pair's_order": {"disagree": 0}}, "DD-r²SCAN against HSE06": {"on_each_member's_sign": {"disagree": 0}, "on_each_pair's_order": {"disagree": 0}, "mean_difference": 0.13, "mean_absolute_difference_as_percent_of_the_mean_size": 8.2, "mean_absolute_difference_in_changes_between_members_as_percent_of_their_mean_size": 37.5}, "HISS against HSE06": {"on_each_member's_sign": {"disagree": 0}, "on_each_pair's_order": {"disagree": 0}, "mean_difference": 0.365, "mean_absolute_difference_as_percent_of_the_mean_size": 23.1, "mean_absolute_difference_in_changes_between_members_as_percent_of_their_mean_size": 3.1}, "r²SCAN against HSE06": {"on_each_member's_sign": {"disagree": 0}, "on_each_pair's_order": {"disagree": 0}, "mean_difference": -0.385, "mean_absolute_difference_as_percent_of_the_mean_size": 24.4, "mean_absolute_difference_in_changes_between_members_as_percent_of_their_mean_size": 34.4}}}, {"quantity": "the mean of the two charges' relaxation energies, in eV", "methods_and_checks": ["DFT, in supercells of 120 to 224 sites, with the screened hybrid HSE06, r²SCAN with 1/ε∞ of exact exchange (DD-r²SCAN), the middle-range hybrid HISS and plain r²SCAN. Each has its own band edges and its own curves, along the line between the two charges' minima. A small v is a vacancy. These missed their lab check: 20 in HSE06, mostly in GaN, were too large by 0.17 eV on average (53% of their mean), as an offset and not a factor, though changes within a host were good to 28%."], "members": [{"member": "(0/-1)", "note": "It lies on the hexagonal site of Si and the quasi-cubic site of C.", "HSE06": 0.73, "DD-r²SCAN": 0.74, "HISS": 0.86, "r²SCAN": 0.62}, {"member": "(-1/-2)", "note": "It lies on the hexagonal site of Si and the quasi-cubic site of C. Its own record has further notes.", "HSE06": 0.66, "DD-r²SCAN": 0.71, "r²SCAN": 0.62}]}, {"quantity": "the classical barrier to capturing an electron, in eV, where the level is in the gap and the curves give one under 2.5", "methods_and_checks": ["DFT, in supercells of 120 to 224 sites, with the screened hybrid HSE06, r²SCAN with 1/ε∞ of exact exchange (DD-r²SCAN), the middle-range hybrid HISS and plain r²SCAN. Each has its own band edges and its own curves, along the line between the two charges' minima. A small v is a vacancy. These missed their lab check: half of 16 in HSE06 were 0.12 to 2.3 eV where the measured activation energy is under 0.09, so a high one doesn't show that the real capture is slow."], "members": [{"member": "(0/-1)", "note": "It lies on the hexagonal site of Si and the quasi-cubic site of C."}, {"member": "(-1/-2)", "note": "It lies on the hexagonal site of Si and the quasi-cubic site of C. Its own record has further notes."}]}, {"quantity": "the classical barrier to capturing a hole, in eV, where the level is in the gap and the curves give one under 2.5", "methods_and_checks": ["DFT, in supercells of 120 to 224 sites, with the screened hybrid HSE06, r²SCAN with 1/ε∞ of exact exchange (DD-r²SCAN), the middle-range hybrid HISS and plain r²SCAN. Each has its own band edges and its own curves, along the line between the two charges' minima. A small v is a vacancy. These missed their lab check: half of 16 in HSE06 were 0.12 to 2.3 eV where the measured activation energy is under 0.09, so a high one doesn't show that the real capture is slow."], "members": [{"member": "(0/-1)", "note": "It lies on the hexagonal site of Si and the quasi-cubic site of C. HSE06's, DD-r²SCAN's, HISS's and r²SCAN's rest on an extended curve."}, {"member": "(-1/-2)", "note": "It lies on the hexagonal site of Si and the quasi-cubic site of C. Its own record has further notes. HSE06's, DD-r²SCAN's, HISS's and r²SCAN's rest on an extended curve."}]}]}